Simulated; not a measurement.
{"subject": "Diffusion of one Pt adatom on Co(0001) under 1.5% of biaxial compression", "series": ["Adatoms on Co(0001) under 1.5% of biaxial compression, in which the adatom changes", "Pt adatoms on Co(0001), under strain, in which the biaxial strain changes"], "substrate": "The cell has Co₆₄ and one adatom, in 9.91 × 9.91 Å at 60°, and is 22.0 Å high. It was cut from the hcp crystal (a = 2.516 Å in RPBE, and r²SCAN+rVV10's c/a of 1.626), with close-packed rows along x, and its lowest 32 atoms are held. In RPBE the slab's moments of over 0.3 μB are all parallel. The clean slab was relaxed in each semilocal method, also from one random shake, which found nothing lower by over 0.02 eV. No other reconstruction was tried, whatever the real face does.", "method": {"RPBE": "Plane-wave PAW in the DFT code, with a cutoff of 420 eV (the middle of a smooth one), 3 × 3 k-points centred on Γ, Gaussian smearing of 0.15 eV extrapolated to zero, and a dipole correction. Spin is collinear, with a free moment. Each site and saddle is converged to 0.03 eV/Å on DFT's own forces, and each saddle's DFT curvature along its path is negative or nearly zero, unless a doubt says otherwise. Forces had an SCF tolerance of 1e-6 eV an atom, which is looser than the default. Each energy had the default, and the program's search for lower electronic states. In a magnetic slab that search keeps the order of the slab's moments.", "r²SCAN+rVV10": "Converged in the same way at its own lattice constant (-2.1%), with a cutoff of 570 eV. Its points began at RPBE's, and it had no search of its own for other sites or paths.", "search": "The learned potential PET-OMat-S v1.0.0, corrected to this case's 18 RPBE points, proposed the structures. From 6 unlike places it found 2 sites and traced 2 paths between sites, and 4 exchanges with one surface atom, of which DFT followed the lowest if it came within about 0.6 eV of the hops. Every energy here is DFT's, but which sites a saddle joins, and the stability of each point in other directions, rest on that corrected potential. An exchange that DFT didn't follow can still end far below the adatom's lowest site.", "left_out": "The energies have no zero-point or thermal part, and no spin–orbit coupling. The cell is neutral, and the surface has no defects but those named."}, "known_errors": ["No measurement on a strained, capped, alloyed or partly covered metal was compared. Against 87 measured barriers on flat faces, mostly of metals, r²SCAN+rVV10's median error is 26% (0.08 eV), more often too high than too low, which misses our mark of 20%. Between cases that share an adatom or a substrate and differ by over 0.1 eV, it has the right order in 169 of 186 pairs, with a mean error of 47% of the mean difference. The measurements have errors too, and those of different laboratories sometimes differ severalfold. On the 67 that all three have, the median errors are 25% in r²SCAN+rVV10, 26% in PBEsol and 19% in RPBE.", "Against 26 measured adsorption energies of metal atoms, nearly all on metals, r²SCAN+rVV10's median error is 26% (0.53 eV; always guessing the measured median gives 15%), and it binds too strongly in 21. That misses our mark of 10%.", "A harder search from other starts, begun on another potential, was made for 24 random cases of this sort. It changed none of 31 barriers by over 0.03 eV, and 2 more had a value in only one of the searches. Rearranged structures are only met by chance, and it met one over 0.1 eV below the usual search's lowest in 1 of those cases. In one its lowest site was 1.6 eV (20%) higher.", "In 15 random cases on flat metals, two more layers with a finer k-mesh and more vacuum changed barriers by a mean of 0.01 eV (2% of their mean size) and at most 0.03 eV, and adsorption energies by a mean of 0.04 eV (1% or less of their mean size) and at most 0.14 eV. In 1 case the larger cell gave no barrier. In one more the two cells' lowest sites were unlike structures, 2.8 eV apart.", "In 11 random cases on flat metals, a wider cell changed barriers by a mean of 0.01 eV (3% of their mean size) and at most 0.07 eV, and adsorption energies by a mean of 0.04 eV (1% of their mean size) and at most 0.11 eV. In one more the two cells' lowest sites were unlike structures, 1.1 eV apart."], "meanings": "An adsorption energy is from the clean slab and the free atom, and is negative where the atom binds. A barrier for hopping is the highest saddle on the lowest route that was found from the adatom's lowest site to a copy of it, less that site's energy. A structure counts as rearranged, and not as a site, if an atom of the slab has left its place, or if the adatom lies over 2 Å below where it would touch the slab from above (by covalent radii).", "energies_eV": {"barrier for hopping, in the easiest direction": {"RPBE": 0.133, "r²SCAN+rVV10": 0.077}, "adsorption energy": {"RPBE": -4.348, "r²SCAN+rVV10": -5.305}}, "rates_per_second": {"about": "At 25, 100, 250 and 400 °C, for crossing one copy of that saddle from the site that its barrier counts from, by transition-state theory with no tunnelling or recrossing. Every method takes RPBE's prefactors, which treat the adatom alone, on a held slab, as a quantum harmonic oscillator. The prefactors haven't been checked against measurements, and an error of 0.1 eV in a barrier changes a rate 49-fold at 25 °C and 5.6-fold at 400 °C.", "hopping, in the easiest direction": {"prefactor": "1.6e12, 1.6e12, 1.6e12, 1.6e12 (from vibrations of 1.8, 1.8 and 4.2 THz at the site, and 2.1 and 4.2 THz across the saddle)", "RPBE": "8.9e9, 2.5e10, 8.3e10, 1.6e11", "r²SCAN+rVV10": "7.9e10, 1.4e11, 2.9e11, 4.2e11"}}, "routes_in_RPBE": {"barrier for hopping, in the easiest direction": "Routes of this height span the whole plane. On the corrected potential one of them has 2 moves, of 1.4 and 1.4 Å, and advances by (-2.5, 0.0) Å."}, "sites_and_saddles_in_RPBE": {"lowest site": {"place": "an hcp hollow (above an atom of the second layer)", "nearest_neighbours_A": "1 Co at 2.43, 2 Co at 2.44", "height_over_the_clean_slab's_outermost_atom_A": 1.97, "most_displaced_atom_of_the_slab": "Co, by 0.08 Å", "adatom's_Bader_charge_e": -0.48, "adatom's_Hirshfeld_moment_muB_along_the_top_layer's": 0.57, "change_in_the_work_function_eV": -0.23, "atoms_around_the_adatom_A": "Pt 0.00 0.00 0.00; Co 1.29 -0.74 -1.93; Co -1.30 -0.74 -1.92; Co 0.00 1.50 -1.92; Co 0.00 -2.86 -1.95; Co 2.48 1.44 -1.95; Co -2.49 1.44 -1.95; Co 0.00 0.01 -3.93"}, "saddle of the hop": {"energy_over_the_lowest_site_eV": 0.133, "place": "0.3 Å from a bridge", "nearest_neighbours_A": "1 Co at 2.40, 1 Co at 2.41, 1 Co at 2.60", "height_over_the_clean_slab's_outermost_atom_A": 1.98, "most_displaced_atom_of_the_slab": "Co, by 0.14 Å", "adatom's_Bader_charge_e": -0.48, "adatom's_Hirshfeld_moment_muB_along_the_top_layer's": 0.54, "change_in_the_work_function_eV": -0.23, "adatom's_rough_share_of_the_motion_along_the_path": 0.88, "atoms_around_the_adatom_A": "Pt 0.00 0.00 0.00; Co -0.42 -1.29 -1.99; Co 0.91 1.01 -1.99; Co -1.59 0.92 -1.83; Co 2.07 -1.20 -1.89; Co -2.87 -1.22 -1.98; Co -0.38 3.10 -1.98; Co 0.87 -3.38 -1.99; Co 3.36 0.94 -1.99; Co 0.86 -0.50 -3.95"}, "other site 1": {"energy_over_the_lowest_site_eV": 0.116, "place": "an fcc hollow (above no atom of the second layer)", "nearest_neighbours_A": "2 Co at 2.44, 1 Co at 2.45", "height_over_the_clean_slab's_outermost_atom_A": 2.01, "most_displaced_atom_of_the_slab": "Co, by 0.08 Å", "adatom's_Bader_charge_e": -0.48, "adatom's_Hirshfeld_moment_muB_along_the_top_layer's": 0.54, "change_in_the_work_function_eV": -0.24, "atoms_around_the_adatom_A": "Pt 0.00 0.00 0.00; Co -0.01 -1.47 -1.95; Co 1.27 0.75 -1.95; Co -1.28 0.75 -1.94; Co 2.48 -1.42 -1.99; Co -2.49 -1.42 -1.99; Co -0.01 2.88 -1.99"}}, "clean_surface": {"work_function_eV": {"RPBE": 4.82, "r²SCAN+rVV10": 5.18}, "top_layer's_d_band_centre_from_the_Fermi_level_eV": {"RPBE": {"Co": -1.39}}, "largest_Hirshfeld_moment_of_an_atom_muB": {"RPBE": 1.73, "r²SCAN+rVV10": 1.85}}, "free_atom": {"moment_muB": {"RPBE": 2.0, "r²SCAN+rVV10": 2.0}}, "run_times": ["r²SCAN+rVV10 relaxation of a bulk metal in the DFT code (2 atoms): 14 s on 8 vCPUs (AMD EPYC).", "r²SCAN+rVV10 relaxation of a clean slab (64 atoms): 323 s on 16 vCPUs (AMD EPYC).", "RPBE relaxation of a bulk metal in the DFT code (2 atoms): 13 s on 8 vCPUs (AMD EPYC).", "RPBE relaxation of a clean slab, 2 runs (64 atoms): 67 to 298 s each on 16 vCPUs (Intel Xeon).", "search for sites and paths on the learned potential PET-OMat-S v1.0.0 (65 atoms): 100 s on 8 vCPUs (AMD EPYC).", "RPBE single points that steer the search in the DFT code, 3 runs (65 atoms): 84 to 304 s each on 16 vCPUs (AMD EPYC, Intel Xeon).", "search for sites and paths on the learned potential PET-OMat-S v1.0.0, corrected to the DFT points so far, 3 runs (65 atoms): 114 to 343 s each on 8 vCPUs (AMD EPYC, Intel Xeon).", "RPBE points that settle a minimum, and its search for lower states, in the DFT code, 2 runs (65 atoms): 267 to 388 s each on 16 vCPUs (Intel Xeon).", "RPBE points that settle a saddle, and its search for lower states, in the DFT code (65 atoms): 675 s on 16 vCPUs (AMD EPYC).", "RPBE single point of a clean slab, with the search for lower states, in the DFT code (64 atoms): 170 s on 16 vCPUs (AMD EPYC).", "RPBE states of a free atom in the DFT code (1 atoms): 24 s on 8 vCPUs (AMD EPYC).", "RPBE single points for the adatom's vibrations in the DFT code, 2 runs (65 atoms): 360 to 390 s each on 16 vCPUs (AMD EPYC 9755, Intel Xeon 6975P-C).", "r²SCAN+rVV10 single point of a clean slab, with the search for lower states, in the DFT code (64 atoms): 535 s on 16 vCPUs (Intel Xeon).", "r²SCAN+rVV10 states of a free atom in the DFT code (1 atoms): 323 s on 8 vCPUs (AMD EPYC).", "r²SCAN+rVV10 points that settle a minimum, and its search for lower states, in the DFT code, 2 runs (65 atoms): 548 to 1,540 s each on 16 vCPUs (AMD EPYC, Intel Xeon).", "r²SCAN+rVV10 points that settle a saddle, and its search for lower states, in the DFT code (65 atoms): 6,997 s on 16 vCPUs (Intel Xeon)."]}